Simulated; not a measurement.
{"formula": "Cu13Ge3WS16", "space_group": "P-43n", "property": "optical response and colour of a metal", "method": {"name": "r²SCAN", "program": "dft", "known_error": "In our tests on 21 metals, its reflectance near 633 nm missed the measured one by 4 percentage points in the median, but by 19 to 28 in copper, TiN and AuAl₂, and in an earlier test by 38 in VN."}, "notes": ["The spectrum is that of independent particles, without local fields or spin–orbit coupling. The free electrons' damping isn't calculated, but taken as 0.1 eV. The transitions between bands are smeared by 0.1 eV, and their lifetimes, which would smooth peaks and dips, are left out.", "A reflectance is a flat surface's at normal incidence, and the colour is that of its mirror reflection in daylight. They and ε are means over polarisations. The film is free-standing and has that mean ε, and the sunlight is AM1.5G. The sphere is far smaller than the wavelength, and a value for a range is a mean over photon energy.", "r²SCAN puts the filled d bands of Cu too high, so any transitions from them begin too low, in a true metal by some tenths of an eV.", "The lowest plasmon is taken as the first energy at which ε₁ rises through zero with an ε₂ under 2, or under 5 if that zero is sharp. The strongest peak of energy loss can lie far higher. Over 8 eV ε₁ often grazes zero, so the plasmon can be many eV wide, and another zero could have counted. Its energy hasn't been tested against measurement."], "structure": {"cell": {"a": 10.561}, "sites": [["Cu", "6c", 0.25, 0.5, 0], ["Cu", "8e", 0.2451, 0.2451, 0.2451], ["Cu", "12f", 0.2589, 0, 0], ["Ge", "6d", 0.25, 0, 0.5], ["W", "2a", 0, 0, 0], ["S", "8e", 0.3762, 0.3762, 0.3762], ["S", "24i", 0.1213, 0.3737, 0.6286]], "relaxed_in": "r²SCAN", "starting_structure": "a measured one from the Crystallography Open Database"}, "values": {"unscreened_plasma_energy_of_free_electrons_eV": 1.38, "lowest_plasmon_eV": 19.45, "interband_onset_eV": null, "reflectance_percent": {"450 nm": 26, "550 nm": 36, "633 nm": 32, "650 nm": 32}, "permittivity_at_633_nm": {"ε1": 9.7, "ε2": 6.5}, "interband_ε2": {"0.5 eV": 2.6, "0.75 eV": 0.65, "1 eV": 0.54, "1.25 eV": 2.1, "1.5 eV": 3.4, "2 eV": 6.5, "3 eV": 6.0, "5 eV": 6.8}, "colour_CIELAB": {"L*": 65, "a*": -8, "b*": 9, "C*": 11}, "sunlight_absorbed_by_an_opaque_piece_percent": 70, "daylight_through_a_10_nm_film_percent": 44, "absorption_of_a_small_sphere_in_water_um2_per_um3": {"400 to 700 nm": 12, "700 to 1350 nm": 2.0}, "mean_interband_ε2_from_800_to_2500_nm": 1.6}, "ground_state": {"method": "r²SCAN", "program": "dft", "energy_above_hull_meV_per_atom": 3, "magnetic_order": "none"}, "notes_on_the_results": {"notes": ["The mean ε₁ first rises through zero at 0.55 eV, but with an ε₂ of 3.0 that is too damped to count as a plasmon. With such a loss a zero counts only if its width is under a fifth of its energy, and this one's width is 0.17 eV, which depends on the assumed damping. The lowest zero that is sharp, or has little loss, is the plasmon at 19.45 eV.", "Up to 8 eV, the mean ε₂ of the transitions between bands has local peaks of 10 at 2.4 eV, 8.4 at 3.9 eV and 8.1 at 6.2 eV. It is already over 1 at 0.3 eV, the lowest energy that is looked at, so no onset is given. But it falls under 1 higher up. Counting only energies below 5 eV, it stays there longest from 0.67 eV, and that stretch ends at 1.13 eV. A clear window, in which it stays under 1 just above the plasmon, is looked for only where the plasmon lies under 5 eV.", "Between 0.5 and 5 eV, a small sphere of it in water absorbs with its most prominent peak at 0.50 eV, where its cross-section for each volume is 12 μm² per μm³ and ε is −2.1 + 4.0i. By 5 eV that cross-section has risen further, to 32. The sphere's plasmon needs ε₁ near −3.5 and a small ε₂.", "The remaining notes are on the crystal's structure and ground state.", "The ground state's Fermi level lies less than 0.1 eV below a gap of about 1.0 eV, with 2 holes between them for every 66 atoms."]}, "run_times": {"this_property": ["r²SCAN single point with independent-particle optics (66 atoms, 54 k-points, 752 bands, k·p interpolation between the k-points): 3.7 min on 16 vCPUs (AMD EPYC)."]}}